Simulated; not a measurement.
{"material": "amorphous SiO₂/largely crystalline HfO₂ with an oxide layer of 75% Dy and 25% Tl", "family": "dipole layers between amorphous silica and largely crystalline hafnia", "design": {"dopant": "Tl", "codopant": "Dy", "share": 75}, "added_cations_1e14_per_cm2": {"Dy": 5.44, "Tl": 1.81}, "method": "Learned potentials made this structure. NEP89 quenched the two films, and PET-MAD relaxed them, and then, with every mass set to 25 u, melted the middle of the stack at 5000 K, held it at 3200 K for 4.5 ps, cooled it to 1400 K in 9 ps and then to 100 K, and relaxed it. r²SCAN in our DFT code at 500 eV (PAW, Γ point, dipole correction) then relaxed it for up to 12 steps, towards 0.12 eV/Å. Atoms tagged 0 stayed where the potentials put them, and those tagged 2 moved as one body. The undoped stacks' and crystalline oxides' values were calculated beforehand in our DFT code, with the same PAW files. A threshold shift is the vacuum step of a blank, which is the same stack with a layer of HfO₂, less this stack's. The learned potential is poor for open 4f shells, so it melted Y in place of Dy, and only the DFT relaxation tells the two apart. There Dy is trivalent, with its 4f electrons held in the core, so their levels are left out of the gap.", "check_against_measurements": "This method missed its check: for six elements, differences between mean shifts were 0.32 V off, where 0.25 was allowed and predicting no change gives 0.44. That supports a large change's direction, and not its size. The other quantities are unchecked. Measured with Dy alone, in other stacks: about −0.25 V from a 1 nm cap, of which an unknown share reached the interface (Van Elshocht et al., Journal of Vacuum Science and Technology B 27, 209, 2009). No measured shift was compared for Tl.", "limits": "There is no silicon channel, gate metal or fixed charge, and the layer was put at the interface by hand. The potentials have no explicit long-range electrostatics. PET-MAD's energies favour large dipoles more than r²SCAN's do, so it probably exaggerates differences between layers. The slab's free faces can set its gap. The melt's height is fixed by an assumed volume for each oxide, which the added thickness mostly repeats.", "note": "This is one small glass. Its step scatters from glass to glass by 0.6 to 1.2 V, depending on the layer, so only the mean of many is a prediction. A state's shares are as our DFT code divides it among the atoms, and another division would give other shares.", "caution": "Some of these results are doubtful; see the notes after them.", "zero_of_the_shifts": "The blank only adds HfO₂ to HfO₂, which should shift nothing, yet its vacuum step lies 0.26 ± 0.05 V from that of the stack with no layer, for an unknown cause. So the zero of these shifts is unsure by about that much, and those from the blank were mostly more negative than the measured ones.", "threshold_shift_of_all_cells_V": {"mean": -0.504, "standard_error": 0.078, "cells": 124, "mean_from_the_stack_with_no_layer": -0.222}, "r2SCAN": {"vacuum_step_hafnia_less_silica_eV": -0.836, "slab_gap_eV": 3.84, "highest_filled_state_shares": {"O": 0.95, "Si": 0.0, "Hf": 0.04, "Dy": 0.01, "Tl": 0.0}, "lowest_empty_state_shares": {"O": 0.39, "Si": 0.0, "Hf": 0.59, "Dy": 0.01, "Tl": 0.0}, "threshold_shift_V": -0.546, "largest_force_left_eV_per_angstrom": 0.085, "dopants": {"Dy": {"effective_coordination_number": 5.42, "oxygen_bond_angstrom": 2.291, "share_of_its_oxygens_on_Si": 0.37, "share_of_its_oxygens_on_Hf": 0.73}, "Tl": {"effective_coordination_number": 3.64, "oxygen_bond_angstrom": 2.667, "share_of_its_oxygens_on_Si": 0.89, "share_of_its_oxygens_on_Hf": 0.33}}, "Si_O_Si_bridges": 42, "oxygens_on_one_Si": 12, "O_O_bonds": 0}, "structure_from_the_learned_potentials": {"cell_angstrom": [10.5, 10.5, 29.0], "elements": "O O O O O O O O Si O Si O O O Si O Si O O Si O Si O O Si Si Si O O O Si O O O Si O Si O O O Si O O O O O O O O Si Si Si Si O Si O O O O Si O O Si O Si O Si O O O Si Si Hf O O Hf Hf O O O O Hf O O O O O Hf O Hf O O O O Hf O O Hf O Hf O Hf O O O O O O Hf O O O O Hf Hf Hf O Hf O O Hf O O O Hf O Hf O O O Hf Hf O O Hf O Hf O O O Hf O Hf O Dy O O O O Dy Dy Tl Dy Tl Dy O O O Dy O O O", "tags": "001010101101101100101000000111100101010101101000101000101111001110101011212122221212212111121121211212122211222212112122112122122122112111121211111111111111111111", "positions_angstrom": [[5.346, 7.885, 5.505], [6.791, 5.822, 5.906], [4.952, 9.121, 13.192], [0.037, 2.566, 6.721], [8.941, 5.369, 12.636], [3.437, 4.273, 8.14], [2.449, 7.23, 15.868], [1.665, 0.792, 5.753], [3.548, 9.76, 12.824], [5.636, 0.586, 9.867], [1.586, 2.216, 6.515], [7.601, 5.41, 10.123], [1.712, 10.152, 10.103], [2.336, 8.826, 7.251], [6.907, 10.264, 9.305], [1.709, 3.536, 9.816], [7.77, 0.373, 6.354], [4.191, 5.452, 5.882], [7.856, 7.582, 11.744], [1.474, 7.513, 7.728], [5.842, 2.5, 11.795], [8.383, 5.905, 6.175], [7.542, 0.557, 7.949], [5.347, 9.317, 7.702], [9.937, 8.491, 5.965], [5.214, 8.133, 8.816], [2.143, 9.734, 5.89], [0.499, 3.448, 12.018], [1.49, 5.626, 17.826], [3.991, 8.448, 9.777], [0.333, 0.155, 10.853], [5.153, 6.782, 7.901], [8.458, 3.424, 8.041], [6.346, 5.152, 12.331], [2.932, 2.97, 8.955], [2.555, 10.068, 14.079], [5.375, 6.476, 6.304], [10.033, 9.179, 10.89], [8.534, 5.994, 7.8], [3.882, 0.614, 11.914], [9.028, 3.075, 6.543], [9.022, 1.998, 13.939], [9.836, 4.342, 9.79], [8.937, 9.77, 6.055], [2.646, 8.648, 11.893], [9.098, 7.178, 5.428], [3.725, 9.862, 5.449], [1.899, 6.135, 6.948], [8.5, 9.789, 13.011], [8.52, 4.809, 8.911], [8.511, 9.077, 11.496], [2.922, 4.879, 6.709], [5.168, 9.394, 6.073], [10.449, 7.977, 7.42], [9.558, 0.494, 13.581], [0.84, 8.941, 5.186], [6.64, 8.594, 9.449], [7.904, 10.287, 10.587], [0.238, 0.541, 12.441], [0.265, 3.185, 10.463], [6.382, 10.398, 5.64], [2.355, 1.893, 7.902], [2.456, 8.692, 10.265], [4.01, 2.469, 9.993], [4.867, 1.499, 10.959], [8.192, 1.866, 5.846], [5.662, 3.746, 12.876], [2.261, 3.598, 5.917], [1.683, 7.531, 9.371], [8.988, 4.465, 5.691], [2.035, 5.713, 16.256], [7.73, 5.85, 11.723], [4.044, 2.361, 23.389], [7.384, 10.238, 17.786], [2.755, 4.114, 23.759], [5.268, 0.342, 17.393], [1.378, 4.113, 22.289], [0.256, 9.364, 21.992], [8.036, 5.856, 21.798], [8.03, 9.358, 21.798], [0.811, 5.059, 15.414], [4.041, 9.361, 23.389], [8.512, 4.31, 15.587], [5.509, 5.862, 21.991], [5.195, 7.611, 23.81], [9.437, 3.94, 19.58], [2.782, 9.362, 21.806], [8.951, 9.818, 16.597], [1.688, 2.324, 14.988], [7.794, 6.102, 16.295], [5.86, 2.16, 16.687], [8.0, 7.61, 23.75], [9.514, 0.688, 19.696], [5.322, 9.36, 18.967], [1.378, 7.614, 22.291], [8.585, 2.353, 17.485], [2.75, 0.612, 23.76], [3.566, 9.835, 19.836], [1.045, 7.402, 20.176], [4.046, 5.861, 23.387], [10.257, 10.369, 14.913], [6.63, 4.113, 22.284], [6.843, 0.752, 20.222], [10.441, 7.614, 23.814], [5.197, 4.112, 23.811], [2.752, 7.614, 23.762], [7.664, 0.315, 15.358], [3.951, 4.315, 19.409], [9.289, 9.361, 23.381], [2.786, 5.865, 21.805], [0.259, 2.364, 21.993], [5.505, 9.364, 21.994], [6.745, 4.058, 20.153], [9.291, 2.363, 23.382], [7.37, 9.397, 19.602], [7.568, 2.37, 15.665], [5.192, 0.613, 23.813], [8.32, 2.29, 19.625], [7.999, 0.614, 23.746], [10.439, 0.612, 23.81], [1.758, 0.566, 15.68], [1.748, 0.612, 20.211], [8.002, 4.115, 23.759], [6.862, 7.386, 20.14], [6.622, 0.613, 22.281], [8.033, 2.37, 21.798], [0.412, 9.756, 19.223], [0.262, 5.864, 21.998], [10.444, 4.111, 23.812], [4.082, 1.118, 19.034], [1.376, 0.613, 22.288], [9.291, 5.86, 23.384], [2.336, 9.168, 18.595], [8.513, 8.043, 15.87], [6.625, 7.613, 22.28], [4.06, 6.894, 19.044], [5.622, 5.56, 19.48], [6.274, 5.845, 17.645], [3.582, 0.94, 16.346], [2.784, 2.359, 21.807], [2.408, 5.911, 19.586], [5.506, 2.364, 21.993], [2.679, 2.598, 19.505], [1.52, 4.182, 20.241], [10.281, 3.928, 17.529], [1.558, 2.614, 17.956], [6.21, 6.848, 15.229], [9.102, 5.911, 17.786], [10.421, 1.582, 10.138], [3.955, 3.011, 15.369], [6.588, 8.875, 14.491], [2.564, 5.204, 11.919], [9.28, 6.285, 19.861], [0.869, 7.863, 13.973], [10.103, 3.99, 13.849], [9.21, 8.579, 18.992], [4.083, 3.883, 13.231], [6.231, 3.214, 14.315], [4.561, 7.216, 16.689], [5.233, 9.247, 16.19], [0.335, 10.291, 17.297], [3.482, 4.942, 16.223]]}, "structure_after_r2SCAN": {"cell_angstrom": [10.5, 10.5, 29.0], "elements": "O O O O O O O O Si O Si O O O Si O Si O O Si O Si O O Si Si Si O O O Si O O O Si O Si O O O Si O O O O O O O O Si Si Si Si O Si O O O O Si O O Si O Si O Si O O O Si Si Hf O O Hf Hf O O O O Hf O O O O O Hf O Hf O O O O Hf O O Hf O Hf O Hf O O O O O O Hf O O O O Hf Hf Hf O Hf O O Hf O O O Hf O Hf O O O Hf Hf O O Hf O Hf O O O Hf O Hf O Dy O O O O Dy Dy Tl Dy Tl Dy O O O Dy O O O", "tags": "001010101101101100101000000111100101010101101000101000101111001110101011212122221212212111121121211212122211222212112122112122122122112111121211111111111111111111", "positions_angstrom": [[5.346, 7.885, 5.505], [6.791, 5.822, 5.906], [5.028, 9.032, 13.048], [0.037, 2.566, 6.721], [8.986, 5.35, 12.573], [3.437, 4.273, 8.14], [2.612, 7.13, 15.716], [1.665, 0.792, 5.753], [3.614, 9.697, 12.766], [5.595, 0.582, 9.782], [1.586, 2.216, 6.515], [7.585, 5.411, 10.091], [1.748, 10.124, 9.992], [2.336, 8.826, 7.251], [6.89, 10.263, 9.287], [1.666, 3.578, 9.706], [7.77, 0.373, 6.354], [4.191, 5.452, 5.882], [7.883, 7.567, 11.688], [1.474, 7.513, 7.728], [5.929, 2.462, 11.68], [8.383, 5.905, 6.175], [7.542, 0.557, 7.949], [5.347, 9.317, 7.702], [9.937, 8.491, 5.965], [5.214, 8.133, 8.816], [2.143, 9.734, 5.89], [0.575, 3.334, 11.928], [1.652, 5.45, 17.63], [3.996, 8.424, 9.768], [0.356, 0.126, 10.702], [5.153, 6.782, 7.901], [8.458, 3.424, 8.041], [6.388, 5.119, 12.283], [2.932, 2.97, 8.955], [2.642, 9.97, 14.034], [5.375, 6.476, 6.304], [10.01, 9.179, 10.672], [8.534, 5.994, 7.8], [3.929, 0.581, 11.892], [9.028, 3.075, 6.543], [9.142, 1.923, 13.789], [9.812, 4.334, 9.802], [8.937, 9.77, 6.055], [2.646, 8.63, 11.848], [9.098, 7.178, 5.428], [3.725, 9.862, 5.449], [1.899, 6.135, 6.948], [8.632, 9.714, 12.913], [8.52, 4.809, 8.911], [8.542, 9.056, 11.393], [2.922, 4.879, 6.709], [5.168, 9.394, 6.073], [10.449, 7.977, 7.42], [9.683, 0.423, 13.455], [0.84, 8.941, 5.186], [6.649, 8.586, 9.432], [7.854, 10.3, 10.591], [0.334, 0.456, 12.292], [0.266, 3.15, 10.382], [6.382, 10.398, 5.64], [2.355, 1.893, 7.902], [2.461, 8.666, 10.232], [3.96, 2.472, 10.036], [4.878, 1.477, 10.923], [8.192, 1.866, 5.846], [5.755, 3.683, 12.788], [2.261, 3.598, 5.917], [1.689, 7.493, 9.36], [8.988, 4.465, 5.691], [2.202, 5.607, 16.071], [7.759, 5.839, 11.684], [4.274, 2.18, 23.148], [7.562, 10.107, 17.59], [2.985, 3.933, 23.518], [5.46, 0.213, 17.185], [1.609, 3.932, 22.048], [0.487, 9.182, 21.751], [8.266, 5.675, 21.557], [8.261, 9.177, 21.557], [0.979, 4.979, 15.21], [4.271, 9.18, 23.148], [8.665, 4.163, 15.448], [5.74, 5.681, 21.75], [5.425, 7.43, 23.569], [9.644, 3.78, 19.327], [3.013, 9.18, 21.565], [9.128, 9.687, 16.423], [1.836, 2.261, 14.874], [7.954, 5.984, 16.091], [6.028, 2.061, 16.546], [8.231, 7.429, 23.509], [9.776, 0.526, 19.505], [5.521, 9.165, 18.727], [1.608, 7.433, 22.05], [8.822, 2.149, 17.266], [2.98, 0.43, 23.519], [3.782, 9.644, 19.609], [1.24, 7.24, 19.932], [4.277, 5.68, 23.146], [10.405, 10.319, 14.777], [6.86, 3.931, 22.043], [7.064, 0.574, 19.985], [10.672, 7.433, 23.573], [5.427, 3.93, 23.57], [2.983, 7.433, 23.521], [7.796, 0.192, 15.186], [4.145, 4.132, 19.154], [9.52, 9.18, 23.14], [3.017, 5.684, 21.564], [0.489, 2.182, 21.752], [5.736, 9.182, 21.753], [6.96, 3.897, 19.916], [9.521, 2.181, 23.141], [7.548, 9.206, 19.368], [7.718, 2.234, 15.502], [5.423, 0.431, 23.572], [8.57, 2.09, 19.4], [8.23, 0.433, 23.506], [10.67, 0.431, 23.57], [1.898, 0.526, 15.624], [1.978, 0.424, 19.973], [8.232, 3.933, 23.518], [7.082, 7.192, 19.902], [6.853, 0.432, 22.04], [8.263, 2.189, 21.557], [0.63, 9.539, 19.022], [0.492, 5.683, 21.757], [10.674, 3.929, 23.572], [4.298, 0.938, 18.823], [1.606, 0.432, 22.048], [9.521, 5.679, 23.143], [2.561, 8.992, 18.355], [8.666, 7.923, 15.69], [6.855, 7.432, 22.04], [4.255, 6.725, 18.865], [5.823, 5.379, 19.258], [6.451, 5.717, 17.43], [3.778, 0.82, 16.157], [3.015, 2.178, 21.566], [2.614, 5.716, 19.365], [5.737, 2.182, 21.752], [2.875, 2.403, 19.268], [1.729, 3.985, 20.0], [10.465, 3.774, 17.286], [1.766, 2.389, 17.7], [6.364, 6.73, 15.025], [9.293, 5.758, 17.548], [10.427, 1.555, 10.005], [4.099, 2.899, 15.246], [6.73, 8.755, 14.293], [2.679, 5.137, 11.864], [9.492, 6.106, 19.621], [0.948, 7.811, 13.911], [10.192, 3.94, 13.72], [9.392, 8.434, 18.729], [4.181, 3.789, 13.148], [6.36, 3.12, 14.189], [4.731, 7.105, 16.514], [5.41, 9.116, 15.985], [0.517, 10.128, 17.13], [3.654, 4.851, 16.049]]}, "notes_on_the_results": {"known_limit": "Where our DFT code holds a lanthanide's 4f shell in the core, it uses pslibrary's PAW files with an added f projector. That projector was set by agreement with VASP, so a repeat in VASP isn't wholly independent. "}, "run_times": ["melt and quench of 2 cells with the learned potential PET-MAD, 64 runs (162 atoms): 2,609 to 7,715 s each on 4 vCPUs (AMD EPYC, Intel Xeon).", "r²SCAN relaxation in our DFT code, 124 runs (162 atoms): 99 to 851 s each on 16 vCPUs (AMD EPYC, Intel Xeon).", "HSE06 single point in our DFT code, 4 runs (162 atoms): 441 to 795 s each on 16 vCPUs (AMD EPYC, Intel Xeon)."]}